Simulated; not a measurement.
{"series": "Core levels after adsorption of AlMe2Cl on hydroxylated Al₂O₃", "what_changes": "its form and face", "about": "These values are gathered from the members' own records, and the series may have further members that aren't given here. A pair of members is compared in the methods that have both. The methods disagree on it if two put it in opposite orders, each by more than any stated margin, and it's otherwise too close to tell if one is within that margin. Signs are counted likewise. A percentage is null where the mean size is within the margin. Agreement between methods doesn't show that they're right.", "quantities": [{"quantity": "Al 2p3/2 binding energy from the clean face's vacuum level, in eV", "methods_and_checks": ["Plane-wave PAW DFT in VASP 6.6.1, as the difference of total energies with and without a core hole, corrected on a surface for the hole's periodic images. Each functional takes the same structure, which r²SCAN+rVV10 in our DFT code relaxed, mostly from a learned potential's proposal. Each element's binding energies are tied to one measured line, so the functionals' agreement on their size shows little, and it's their changes between members that test them. The runs have a frozen core, and on our test molecules r²SCAN's 2p shifts of Al, Si, P and S were on average 6 to 7% larger than all-electron PySCF's, by up to 0.6 eV, and some metals' were off by as large a share or more. A small shift whose initial- and final-state parts nearly cancel can be off by a larger one. A member with unlike atoms of an element gives the sort that its note names. Unless the quantity names an element, that atom can be of another element from one member to the next, as the one that binds comes first. Outside metals each face has its own zero, its vacuum level, so a change of binding energy between faces includes that of their potentials, and spectra wouldn't show it as it stands. Members can differ in their site and coverage, and their own records have the known errors."], "members": [{"member": "hydroxylated α-Al₂O₃(0001), with 15.3 bridging OH per nm²", "note": "2p3/2 of Al in AlMe2Cl, bonded to 2 C and Cl, and to O of the surface; its sort is unchecked against measurements", "r²SCAN": 77.55, "HSE06": 77.47, "PBEsol": 77.43}, {"member": "amorphous Al₂O₃ with 7.2 OH per nm²", "note": "2p3/2 of Al in AlMe2Cl, bonded to 2 C and Cl, and to O of the surface; its sort is unchecked against measurements", "r²SCAN": 78.47, "HSE06": 78.41, "PBEsol": 78.32}], "agreement": {"margin": 0.1, "all methods": {"on_each_member's_sign": {"agree": 2, "disagree": 0}, "on_each_pair's_order": {"agree": 1, "disagree": 0}}, "HSE06 against r²SCAN": {"on_each_member's_sign": {"agree": 2, "disagree": 0}, "on_each_pair's_order": {"agree": 1, "disagree": 0}, "mean_difference": -0.07, "mean_absolute_difference_as_percent_of_the_mean_size": 0.1, "mean_absolute_difference_in_changes_between_members_as_percent_of_their_mean_size": 2.2}, "PBEsol against r²SCAN": {"on_each_member's_sign": {"agree": 2, "disagree": 0}, "on_each_pair's_order": {"agree": 1, "disagree": 0}, "mean_difference": -0.135, "mean_absolute_difference_as_percent_of_the_mean_size": 0.2, "mean_absolute_difference_in_changes_between_members_as_percent_of_their_mean_size": 3.3}}}, {"quantity": "shift from free AlMe2Cl's Al bonded to 2 C and Cl, in eV", "methods_and_checks": ["Plane-wave PAW DFT in VASP 6.6.1, as the difference of total energies with and without a core hole, corrected on a surface for the hole's periodic images. Each functional takes the same structure, which r²SCAN+rVV10 in our DFT code relaxed, mostly from a learned potential's proposal. Each element's binding energies are tied to one measured line, so the functionals' agreement on their size shows little, and it's their changes between members that test them. The runs have a frozen core, and on our test molecules r²SCAN's 2p shifts of Al, Si, P and S were on average 6 to 7% larger than all-electron PySCF's, by up to 0.6 eV, and some metals' were off by as large a share or more. A small shift whose initial- and final-state parts nearly cancel can be off by a larger one. A member with unlike atoms of an element gives the sort that its note names. Unless the quantity names an element, that atom can be of another element from one member to the next, as the one that binds comes first. Outside metals each face has its own zero, its vacuum level, so a change of binding energy between faces includes that of their potentials, and spectra wouldn't show it as it stands. Members can differ in their site and coverage, and their own records have the known errors."], "members": [{"member": "hydroxylated α-Al₂O₃(0001), with 15.3 bridging OH per nm²", "note": "2p3/2 of Al in AlMe2Cl, bonded to 2 C and Cl, and to O of the surface; counted from free AlMe2Cl's Al bonded to 2 C and Cl; its sort is unchecked against measurements", "r²SCAN": -2.91, "HSE06": -2.96, "PBEsol": -2.94}, {"member": "amorphous Al₂O₃ with 7.2 OH per nm²", "note": "2p3/2 of Al in AlMe2Cl, bonded to 2 C and Cl, and to O of the surface; counted from free AlMe2Cl's Al bonded to 2 C and Cl; its sort is unchecked against measurements", "r²SCAN": -1.99, "HSE06": -2.02, "PBEsol": -2.05}], "agreement": {"margin": 0.1, "all methods": {"on_each_member's_sign": {"agree": 2, "disagree": 0}, "on_each_pair's_order": {"agree": 1, "disagree": 0}}, "HSE06 against r²SCAN": {"on_each_member's_sign": {"agree": 2, "disagree": 0}, "on_each_pair's_order": {"agree": 1, "disagree": 0}, "mean_difference": -0.04, "mean_absolute_difference_as_percent_of_the_mean_size": 1.6, "mean_absolute_difference_in_changes_between_members_as_percent_of_their_mean_size": 2.2}, "PBEsol against r²SCAN": {"on_each_member's_sign": {"agree": 2, "disagree": 0}, "on_each_pair's_order": {"agree": 1, "disagree": 0}, "mean_difference": -0.045, "mean_absolute_difference_as_percent_of_the_mean_size": 1.8, "mean_absolute_difference_in_changes_between_members_as_percent_of_their_mean_size": 3.3}}}, {"quantity": "Cl 2p3/2 binding energy from the clean face's vacuum level, in eV", "methods_and_checks": ["Plane-wave PAW DFT in VASP 6.6.1, as the difference of total energies with and without a core hole, corrected on a surface for the hole's periodic images. Each functional takes the same structure, which r²SCAN+rVV10 in our DFT code relaxed, mostly from a learned potential's proposal. Each element's binding energies are tied to one measured line, so the functionals' agreement on their size shows little, and it's their changes between members that test them. The runs have a frozen core, and on our test molecules r²SCAN's 2p shifts of Al, Si, P and S were on average 6 to 7% larger than all-electron PySCF's, by up to 0.6 eV, and some metals' were off by as large a share or more. A small shift whose initial- and final-state parts nearly cancel can be off by a larger one. A member with unlike atoms of an element gives the sort that its note names. Unless the quantity names an element, that atom can be of another element from one member to the next, as the one that binds comes first. Outside metals each face has its own zero, its vacuum level, so a change of binding energy between faces includes that of their potentials, and spectra wouldn't show it as it stands. Members can differ in their site and coverage, and their own records have the known errors."], "members": [{"member": "hydroxylated α-Al₂O₃(0001), with 15.3 bridging OH per nm²", "note": "2p3/2 of Cl in AlMe2Cl, bonded to Al; its sort is unchecked against measurements", "r²SCAN": 202.75, "HSE06": 202.69, "PBEsol": 202.8}, {"member": "amorphous Al₂O₃ with 7.2 OH per nm²", "note": "2p3/2 of Cl in AlMe2Cl, bonded to Al; its sort is unchecked against measurements", "r²SCAN": 203.98, "HSE06": 203.93, "PBEsol": 203.95}], "agreement": {"margin": 0.1, "all methods": {"on_each_member's_sign": {"agree": 2, "disagree": 0}, "on_each_pair's_order": {"agree": 1, "disagree": 0}}, "HSE06 against r²SCAN": {"on_each_member's_sign": {"agree": 2, "disagree": 0}, "on_each_pair's_order": {"agree": 1, "disagree": 0}, "mean_difference": -0.055, "mean_absolute_difference_as_percent_of_the_mean_size": 0.0, "mean_absolute_difference_in_changes_between_members_as_percent_of_their_mean_size": 0.8}, "PBEsol against r²SCAN": {"on_each_member's_sign": {"agree": 2, "disagree": 0}, "on_each_pair's_order": {"agree": 1, "disagree": 0}, "mean_difference": 0.01, "mean_absolute_difference_as_percent_of_the_mean_size": 0.0, "mean_absolute_difference_in_changes_between_members_as_percent_of_their_mean_size": 6.5}}}, {"quantity": "shift from free AlMe2Cl's Cl bonded to Al, in eV", "methods_and_checks": ["Plane-wave PAW DFT in VASP 6.6.1, as the difference of total energies with and without a core hole, corrected on a surface for the hole's periodic images. Each functional takes the same structure, which r²SCAN+rVV10 in our DFT code relaxed, mostly from a learned potential's proposal. Each element's binding energies are tied to one measured line, so the functionals' agreement on their size shows little, and it's their changes between members that test them. The runs have a frozen core, and on our test molecules r²SCAN's 2p shifts of Al, Si, P and S were on average 6 to 7% larger than all-electron PySCF's, by up to 0.6 eV, and some metals' were off by as large a share or more. A small shift whose initial- and final-state parts nearly cancel can be off by a larger one. A member with unlike atoms of an element gives the sort that its note names. Unless the quantity names an element, that atom can be of another element from one member to the next, as the one that binds comes first. Outside metals each face has its own zero, its vacuum level, so a change of binding energy between faces includes that of their potentials, and spectra wouldn't show it as it stands. Members can differ in their site and coverage, and their own records have the known errors."], "members": [{"member": "hydroxylated α-Al₂O₃(0001), with 15.3 bridging OH per nm²", "note": "2p3/2 of Cl in AlMe2Cl, bonded to Al; counted from free AlMe2Cl's Cl bonded to Al; its sort is unchecked against measurements", "r²SCAN": -2.6, "HSE06": -2.64, "PBEsol": -2.57}, {"member": "amorphous Al₂O₃ with 7.2 OH per nm²", "note": "2p3/2 of Cl in AlMe2Cl, bonded to Al; counted from free AlMe2Cl's Cl bonded to Al; its sort is unchecked against measurements", "r²SCAN": -1.37, "HSE06": -1.39, "PBEsol": -1.42}], "agreement": {"margin": 0.1, "all methods": {"on_each_member's_sign": {"agree": 2, "disagree": 0}, "on_each_pair's_order": {"agree": 1, "disagree": 0}}, "HSE06 against r²SCAN": {"on_each_member's_sign": {"agree": 2, "disagree": 0}, "on_each_pair's_order": {"agree": 1, "disagree": 0}, "mean_difference": -0.03, "mean_absolute_difference_as_percent_of_the_mean_size": 1.5, "mean_absolute_difference_in_changes_between_members_as_percent_of_their_mean_size": 1.6}, "PBEsol against r²SCAN": {"on_each_member's_sign": {"agree": 2, "disagree": 0}, "on_each_pair's_order": {"agree": 1, "disagree": 0}, "mean_difference": -0.01, "mean_absolute_difference_as_percent_of_the_mean_size": 2.0, "mean_absolute_difference_in_changes_between_members_as_percent_of_their_mean_size": 6.5}}}, {"quantity": "C 1s binding energy from the clean face's vacuum level, in eV", "methods_and_checks": ["Plane-wave PAW DFT in VASP 6.6.1, as the difference of total energies with and without a core hole, corrected on a surface for the hole's periodic images. Each functional takes the same structure, which r²SCAN+rVV10 in our DFT code relaxed, mostly from a learned potential's proposal. Each element's binding energies are tied to one measured line, so the functionals' agreement on their size shows little, and it's their changes between members that test them. The runs have a frozen core, and on our test molecules r²SCAN's 2p shifts of Al, Si, P and S were on average 6 to 7% larger than all-electron PySCF's, by up to 0.6 eV, and some metals' were off by as large a share or more. A small shift whose initial- and final-state parts nearly cancel can be off by a larger one. A member with unlike atoms of an element gives the sort that its note names. Unless the quantity names an element, that atom can be of another element from one member to the next, as the one that binds comes first. Outside metals each face has its own zero, its vacuum level, so a change of binding energy between faces includes that of their potentials, and spectra wouldn't show it as it stands. Members can differ in their site and coverage, and their own records have the known errors."], "members": [{"member": "hydroxylated α-Al₂O₃(0001), with 15.3 bridging OH per nm²", "note": "1s of C in AlMe2Cl, bonded to 3 H and Al; its sort is unchecked against measurements", "r²SCAN": 287.38, "HSE06": 287.38, "PBEsol": 287.48}, {"member": "amorphous Al₂O₃ with 7.2 OH per nm²", "note": "1s of C in AlMe2Cl, bonded to 3 H and Al; its sort is unchecked against measurements", "r²SCAN": 288.45, "HSE06": 288.5, "PBEsol": 288.52}], "agreement": {"margin": 0.1, "all methods": {"on_each_member's_sign": {"agree": 2, "disagree": 0}, "on_each_pair's_order": {"agree": 1, "disagree": 0}}, "HSE06 against r²SCAN": {"on_each_member's_sign": {"agree": 2, "disagree": 0}, "on_each_pair's_order": {"agree": 1, "disagree": 0}, "mean_difference": 0.025, "mean_absolute_difference_as_percent_of_the_mean_size": 0.0, "mean_absolute_difference_in_changes_between_members_as_percent_of_their_mean_size": 4.7}, "PBEsol against r²SCAN": {"on_each_member's_sign": {"agree": 2, "disagree": 0}, "on_each_pair's_order": {"agree": 1, "disagree": 0}, "mean_difference": 0.085, "mean_absolute_difference_as_percent_of_the_mean_size": 0.0, "mean_absolute_difference_in_changes_between_members_as_percent_of_their_mean_size": 2.8}}}, {"quantity": "shift from free AlMe2Cl's C bonded to 3 H and Al, in eV", "methods_and_checks": ["Plane-wave PAW DFT in VASP 6.6.1, as the difference of total energies with and without a core hole, corrected on a surface for the hole's periodic images. Each functional takes the same structure, which r²SCAN+rVV10 in our DFT code relaxed, mostly from a learned potential's proposal. Each element's binding energies are tied to one measured line, so the functionals' agreement on their size shows little, and it's their changes between members that test them. The runs have a frozen core, and on our test molecules r²SCAN's 2p shifts of Al, Si, P and S were on average 6 to 7% larger than all-electron PySCF's, by up to 0.6 eV, and some metals' were off by as large a share or more. A small shift whose initial- and final-state parts nearly cancel can be off by a larger one. A member with unlike atoms of an element gives the sort that its note names. Unless the quantity names an element, that atom can be of another element from one member to the next, as the one that binds comes first. Outside metals each face has its own zero, its vacuum level, so a change of binding energy between faces includes that of their potentials, and spectra wouldn't show it as it stands. Members can differ in their site and coverage, and their own records have the known errors."], "members": [{"member": "hydroxylated α-Al₂O₃(0001), with 15.3 bridging OH per nm²", "note": "1s of C in AlMe2Cl, bonded to 3 H and Al; counted from free AlMe2Cl's C bonded to 3 H and Al; its sort is unchecked against measurements", "r²SCAN": -2.53, "HSE06": -2.56, "PBEsol": -2.51}, {"member": "amorphous Al₂O₃ with 7.2 OH per nm²", "note": "1s of C in AlMe2Cl, bonded to 3 H and Al; counted from free AlMe2Cl's C bonded to 3 H and Al; its sort is unchecked against measurements", "r²SCAN": -1.45, "HSE06": -1.45, "PBEsol": -1.48}], "agreement": {"margin": 0.1, "all methods": {"on_each_member's_sign": {"agree": 2, "disagree": 0}, "on_each_pair's_order": {"agree": 1, "disagree": 0}}, "HSE06 against r²SCAN": {"on_each_member's_sign": {"agree": 2, "disagree": 0}, "on_each_pair's_order": {"agree": 1, "disagree": 0}, "mean_difference": -0.015, "mean_absolute_difference_as_percent_of_the_mean_size": 0.8, "mean_absolute_difference_in_changes_between_members_as_percent_of_their_mean_size": 2.8}, "PBEsol against r²SCAN": {"on_each_member's_sign": {"agree": 2, "disagree": 0}, "on_each_pair's_order": {"agree": 1, "disagree": 0}, "mean_difference": -0.005, "mean_absolute_difference_as_percent_of_the_mean_size": 1.3, "mean_absolute_difference_in_changes_between_members_as_percent_of_their_mean_size": 4.6}}}, {"quantity": "shift from the substrate's own line, of a surface atom that the species has changed, in eV", "methods_and_checks": ["Plane-wave PAW DFT in VASP 6.6.1, as the difference of total energies with and without a core hole, corrected on a surface for the hole's periodic images. Each functional takes the same structure, which r²SCAN+rVV10 in our DFT code relaxed, mostly from a learned potential's proposal. Each element's binding energies are tied to one measured line, so the functionals' agreement on their size shows little, and it's their changes between members that test them. The runs have a frozen core, and on our test molecules r²SCAN's 2p shifts of Al, Si, P and S were on average 6 to 7% larger than all-electron PySCF's, by up to 0.6 eV, and some metals' were off by as large a share or more. A small shift whose initial- and final-state parts nearly cancel can be off by a larger one. A member with unlike atoms of an element gives the sort that its note names. Unless the quantity names an element, that atom can be of another element from one member to the next, as the one that binds comes first. Outside metals each face has its own zero, its vacuum level, so a change of binding energy between faces includes that of their potentials, and spectra wouldn't show it as it stands. Members can differ in their site and coverage, and their own records have the known errors."], "members": [{"member": "hydroxylated α-Al₂O₃(0001), with 15.3 bridging OH per nm²", "note": "1s of surface O bonded to H and 2 Al, and to Al of the species; its sort is unchecked against measurements", "r²SCAN": 2.23, "HSE06": 2.23, "PBEsol": 2.06}, {"member": "amorphous Al₂O₃ with 7.2 OH per nm²", "note": "1s of surface O bonded to H and Al, and to Al of the species; its sort is unchecked against measurements", "r²SCAN": 2.09, "HSE06": 2.08, "PBEsol": 1.98}], "agreement": {"margin": 0.1, "all methods": {"on_each_member's_sign": {"agree": 2, "disagree": 0}, "on_each_pair's_order": {"agree": 0, "disagree": 0, "too_close_to_tell": 1}}, "HSE06 against r²SCAN": {"on_each_member's_sign": {"agree": 2, "disagree": 0}, "on_each_pair's_order": {"agree": 1, "disagree": 0}, "mean_difference": -0.005, "mean_absolute_difference_as_percent_of_the_mean_size": 0.2, "mean_absolute_difference_in_changes_between_members_as_percent_of_their_mean_size": 7.1}, "PBEsol against r²SCAN": {"on_each_member's_sign": {"agree": 2, "disagree": 0}, "on_each_pair's_order": {"agree": 0, "disagree": 0, "too_close_to_tell": 1}, "mean_difference": -0.14, "mean_absolute_difference_as_percent_of_the_mean_size": 6.5, "mean_absolute_difference_in_changes_between_members_as_percent_of_their_mean_size": 42.9}}}]}